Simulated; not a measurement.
{"formula": "LaSc2Ni9", "space_group": "P6_3/mmc", "property": "magnetic ground state among collinear orders", "method": {"name": "r²SCAN", "program": "dft", "known_error": "On metals of V to Ni other than oxides and halides in our tests, it told rightly whether a magnet has a net moment or is an antiferromagnet in 82 of 96, made strong magnets' net moments 14% too large on average, and gave moments to 13 of 22 that have no magnetic order. Its competing phases and elements may have used any of our builds. Put on one zero, their energies agreed within 0.13 meV per atom in nine of ten, but about one magnetic run in fifty ended in another state."}, "notes": ["The moments are spins alone, and a site's is that within a sphere whose radius is about 0.4 of its atom's shortest bond.", "A label such as Ni1 counts that element's sites, in the structure's order.", "Moments that are too large can reverse the polarisation's sign, as they do in iron.", "In our tests r²SCAN made most magnetic metals' net moments too large, a few by over half. A weak moment can be several times too large, and even a large one may not be real."], "caution": "Some of these results are doubtful; see the notes after them.", "structure": {"cell": {"a": 4.884, "c": 15.803}, "sites": [["La", "2c", "1/3", "2/3", 0.25], ["Sc", "4f", "1/3", "2/3", 0.0365], ["Ni", "2a", 0, 0, 0], ["Ni", "2b", 0, 0, 0.25], ["Ni", "2d", "1/3", "2/3", 0.75], ["Ni", "12k", 0.1683, 0.3366, 0.621]], "relaxed_in": "r²SCAN", "starting_structure": "a calculated one from the Alexandria database"}, "values": {"magnetic_order": "ferromagnetic", "kind_of_order_is_decided_in_this_method": false, "net_moment_μB_per_formula_unit": 1.12, "magnetisation_T": 0.08, "site_moments_μB": {"La": -0.04, "Sc": -0.07, "Ni1": 0.21, "Ni2": 0.11, "Ni3": 0.15, "Ni4": 0.2}, "spin_polarisation_at_fermi_level_percent": -37, "list_of_orders": [{"order": "parallel spins", "energy_meV_per_magnetic_atom": 0}, {"order": "spins opposed in 1/3 of the Ni4–Ni4 pairs at 4.08 Å and all of the Ni1–Ni4 pairs at 6.16 Å (0.2 μB on only 1/8 of the Ni)", "energy_meV_per_magnetic_atom": 1.0}, {"order": "spins opposed in none of the Ni4–Ni4 pairs at 4.08 Å and all of the Ni1–Ni4 pairs at 6.16 Å (0.2 μB on only 1/8 of the Ni)", "energy_meV_per_magnetic_atom": 1.0}]}, "ground_state": {"method": "r²SCAN", "program": "dft", "energy_above_hull_meV_per_atom": 0}, "notes_on_the_results": {"notes": ["By their coarse meshes of k-points, the list's energies can be several meV off.", "The polarisation is averaged over about 0.1 eV, and is negative since it favours the minority spin.", "The magnetic order is undecided, since the lowest states are too close to rank with confidence. One of them has opposed spins and no net moment, and the values are for another. DFT often gives a metal weak moments that the real one lacks, so this one's may not be real.", "This is the lowest state found from 77 collinear starts. The list's distances and energies, per Ni, are from rougher runs with fewer k-points, on the structure relaxed from parallel spins. With the full k-points, and relaxed only where that promised a gain, the best other state lies 0.9 meV per Ni higher. The list leaves out further states, from +1.0 up."]}}